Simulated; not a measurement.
{"formula": "CuAl2AsSe2", "space_group": "I-4m2", "property": "orbital make-up of the electronic states", "method": {"name": "r²SCAN, with Löwdin's projections of the states", "program": "our DFT code", "known_error": "In our tests on 61 crystals, our DFT code and VASP agreed within 0.05 eV on a centre and 1 point on a share nine times in ten, but another choice of orbitals often changes a share by 10 to 60% of itself, and typically moves a centre by 0.1 eV, or by 0.3 for an early metal's d and 0.7 for a metal's p."}, "notes": ["Our DFT code projects the states on free atoms' orbitals, made orthogonal by Löwdin's method, and our own script averages over energy, so counts and shares are approximate.", "A shell's centre is the mean energy of the middle 80% of its filled states, over all its element's atoms, and its marks are the means around their 10% and 90% points. Its count includes its share of the bonds, so a formally empty shell has one too.", "Energies are from the valence-band top, and states are counted down to −12 eV, or −17 for Al 3p, As 4s, As 4p and Se 4p. A shell may have gaps between its marks, so its centre is a mean and needn't be a level. Weight in a distant band can pull a mark far out, and the centre too.", "The shares of the highest filled and the lowest empty state are means over any states that are degenerate with them. Those within 0.3 eV can differ, since a flatter band nearby can outweigh that state.", "These states are calculated without spin–orbit coupling, which would split Se 4p.", "The remaining notes are on the crystal's structure and ground state.", "r²SCAN puts Cu's and Ag's filled d levels too high, so such a compound's gap is typically 0.6 to 1.1 eV too narrow, and can close."], "caution": "Some of these results are doubtful; see the notes after them.", "structure": {"cell": {"a": 3.954, "c": 16.908}, "sites": [["Cu", "2a", 0, 0, 0], ["Al", "4e", 0, 0, 0.3344], ["As", "2c", 0, 0.5, 0.25], ["Se", "4f", 0, 0.5, 0.5819]], "relaxed_in": "r²SCAN", "starting_structure": "a calculated one, made by putting other elements into a structure from the Materials Project or the Crystallography Open Database and relaxing it with the learned potential PET-OMat"}, "values": {"filled_shells": {"Cu 3d": {"electrons_per_atom": 9.8, "centre_eV": -1.6, "lower_mark_eV": -3.4, "upper_mark_eV": -0.6}, "Al 3p": {"electrons_per_atom": 1.7, "centre_eV": null, "lower_mark_eV": null, "upper_mark_eV": -2.1}, "As 4s": {"electrons_per_atom": 1.4, "centre_eV": -11.61, "lower_mark_eV": -12.0, "upper_mark_eV": -8.0}, "As 4p": {"electrons_per_atom": 4.0, "centre_eV": -3.4, "lower_mark_eV": -6.2, "upper_mark_eV": -1.7}, "Se 4p": {"electrons_per_atom": 4.7, "centre_eV": -3.87, "lower_mark_eV": -6.0, "upper_mark_eV": -1.1}}, "shares_within_0.3_eV_of_the_valence_band_top_percent": {"Cu 3d": 50, "Se 4p": 39, "As 4p": 6, "Al 3p": 2, "the rest": 3}, "shares_within_0.3_eV_of_the_conduction_band_bottom_percent": {"Al 3p": 40, "Se 4p": 5, "As 4p": 1, "Cu 3d": 1, "the rest": 54}, "shares_of_the_highest_filled_state_percent": {"Cu 3d": 46, "Se 4p": 41, "As 4p": 11, "Al 3p": 1, "the rest": 2}, "shares_of_the_lowest_empty_state_percent": {"Al 3p": 30, "Se 4p": 2, "As 4s": 1, "the rest": 68}}, "ground_state": {"method": "r²SCAN", "program": "our DFT code", "energy_above_hull_meV_per_atom": 13, "magnetic_order": "none"}, "notes_on_the_results": {"notes": ["Part of Al 3p lies far down, among the s bands, which pull its lower mark down to −13.5 eV, and can pull its centre too, which comes out at −5.88 eV, so neither is given as a value.", "The rest of the states lies in shells that aren't named, such as most elements' outer s, or in no orbital, as between the atoms. At the conduction-band bottom it is so large that the named shells are a poor description. Most metals' empty p shells aren't projected on, so their neighbours' counts and shares take in part of that weight."]}, "run_times": {"this_property": ["Our DFT code, r²SCAN single point with density of states (6 atoms, 7×7×7 k-mesh, 15×15×15 k-mesh for the density of states): 15 s on 16 vCPUs (AMD EPYC)."]}}